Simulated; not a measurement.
{"formula": "Fr2KInBr6", "space_group": "Fm-3m", "property": "electric field gradients and quadrupole couplings", "method": {"name": "r²SCAN+rVV10", "program": "dft", "known_error": "In our tests on 74 crystals, 83 quadrupole couplings of various elements lay typically 10% from the measured ones, and within 25% four times in five, though small ones can be far off."}, "notes": ["The gradients are for atoms at rest. Vzz is the tensor's principal value of largest size. A coupling is the size of eQVzz/h, for the isotope's tabulated quadrupole moment Q (Stone, IAEA, INDC(NDS)-0833, 2021).", "Spin–orbit coupling is left out, which can move the gradients at and beside In. In our tests it moved some heavy elements' by next to nothing, and Bi's in Bi₂Se₃ by over half.", "The remaining notes are on the crystal's structure and ground state.", "Nearly all the compounds of Fr from which the hull is built are copies of like elements' compounds, so a missing competing phase is likelier than usual.", "The gap of a halide in r²SCAN+rVV10 is typically 25 to 35% too narrow, by our tests."], "values": {"sites": {"Fr": {"Vzz_1e21_V_per_m2": 0.0}, "K": {"Vzz_1e21_V_per_m2": 0.0}, "In": {"Vzz_1e21_V_per_m2": 0.0}, "Br": {"Vzz_1e21_V_per_m2": 23.3, "asymmetry": 0.0, "Vzz_axis": "along ⟨100⟩ (towards a neighbouring In)", "isotope": "79Br", "quadrupole_coupling_size_MHz": 174, "highest_NQR_line_MHz": 86.8}}}, "structure": {"cell": {"a": 11.467}, "sites": [["Fr", "8c", 0.25, 0.25, 0.25], ["K", "4a", 0, 0, 0], ["In", "4b", 0.5, 0.5, 0.5], ["Br", "24e", 0.2672, 0, 0]], "relaxed_in": "r²SCAN+rVV10", "starting_structure": "a guess, made by putting other elements into another crystal's structure, with its cell estimated from like compounds, by learned potentials and a fit to DFT's volumes"}, "ground_state": {"method": "r²SCAN+rVV10", "program": "dft", "energy_above_hull_meV_per_atom": 8, "magnetic_order": "none"}, "notes_on_the_results": {"notes": ["Among the atoms of Br, Vzz lies along 3 different directions.", "By Löwdin's projections, Br's p orbital along the axis of Vzz holds 1.69 electrons, and the two across it 1.94 each on average. These counts move charge from anions to cations, so they compare only between sites with like neighbours, and to about 0.03 electron. In our tests such counts followed large changes of a gradient, but not always those of about 10%."]}, "run_times": {"this_property": ["r²SCAN+rVV10 single point with electric field gradients (10 atoms, 5×5×5 k-mesh): 34 s on 4 vCPUs (Intel Xeon).", "r²SCAN+rVV10 single point (10 atoms, 5×5×5 k-mesh): 28 s on 4 vCPUs (Intel Xeon).", "Together these used 4.1 vCPU-minutes."]}}